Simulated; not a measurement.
{"formula": "AuSn4", "space_group": "I4_1/a", "property": "plasma frequency and Fermi velocity", "method": {"name": "r²SCAN", "program": "The DFT code and BoltzTraP2 26.3.1", "known_error": "In our tests on 28 metals, its plasma frequencies missed the measured ones by 13% in the median and were mostly too high, most of all in the magnets Fe and FeSn, at 1.7 and 2.6 times the measured."}, "notes": ["BoltzTraP2 interpolated the bands from 2374 irreducible k-points. The sums over the Fermi surface are at 300 K, without spin–orbit coupling. The plasma frequency is Drude's, unscreened. All electrons are taken to have one mean free path λ, which isn't calculated. Correlations that make electrons heavier are left out.", "The remaining notes are on the crystal's structure and ground state.", "r²SCAN puts grey tin, the reference for Sn, about 0.1 eV per atom too far below white tin, the metal (against the real difference in Mehl et al., arXiv:2010.07168). So a metal's formation energy can be about 0.1 eV too high for each Sn atom, as our fit to measured intermetallics also finds, with a wide scatter. That changes its energy above the hull only where elemental Sn is a competing phase."], "caution": "The crystal's structure or ground state is in some doubt; see the notes after the results.", "values": {"plasma_frequency_eV": 6.06, "rms_fermi_velocity_1e5_m_per_s": 8.79, "resistivity_times_mean_free_path_1e-16_ohm_m2": 12.4, "lowest_plasma_frequency_eV": 5.94, "highest_plasma_frequency_eV": 6.3, "resistivity_times_mean_free_path_along_best_axis_1e-16_ohm_m2": 11.7, "resistivity_times_mean_free_path_along_worst_axis_1e-16_ohm_m2": 12.8}, "structure": {"origin_choice": 2, "cell": {"a": 6.309, "c": 13.118}, "sites": [["Au", "4a", 0, 0.25, 0.125], ["Sn", "16f", 0.186, 0.0258, 0.7171]], "relaxed_in": "r²SCAN", "starting_structure": "a calculated one from the Alexandria database"}, "ground_state": {"method": "r²SCAN", "program": "dft", "energy_above_hull_meV_per_atom": 135, "magnetic_order": "none"}, "notes_on_the_results": {"notes": ["The plasma frequency is 5.94 eV in the ab plane and 6.30 along c, with a root mean square of 6.06.", "The resistivity times λ is 12.8 × 10⁻¹⁶ Ω m² in the ab plane and 11.7 along c, with a harmonic mean of 12.4.", "The remaining notes are on the crystal's structure and ground state.", "Another structure of this formula, one from the Materials Project in space group Ccce, lies 48 meV per atom below the crystal."]}, "run_times": {"this_property": ["r²SCAN single point with band energies, 10 runs (10 atoms, 200 k-points): from 5 s (bands at 49 k-points) to 39 s (bands at 1,187 k-points) on 16 vCPUs (AMD EPYC), summing to 3.5 min.", "BoltzTraP2, band interpolation and Boltzmann transport, 5 runs (10 atoms, 10 bands): from 10 s (49 irreducible k-points) to 44 s (2,374 irreducible k-points) on 4 vCPUs (Intel Xeon), summing to 92 s.", "Together these used 61 vCPU-minutes."]}}